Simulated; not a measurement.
{"formula": "Rb5Cr2S6", "space_group": "C2/c", "property": "relaxed structure and formation energy", "method": {"name": "r²SCAN+rVV10", "program": "dft", "known_error": "On compounds with a large volume per atom in our tests, it missed measured formation enthalpies by 0.06 eV per atom and volumes by 1.7% on average. Its competing phases and elements may have used any of our builds. Put on one zero, their energies agreed within 0.13 meV per atom in nine of ten, but about one magnetic run in fifty ended in another state."}, "notes": ["A learned potential took the relaxation's first steps, and DFT finished it. No distortion of lower symmetry was looked for, except any that an order of spins or orbitals brings, so the crystal may be unstable against one.", "The hull is built from a list of measured and predicted phases of these elements, in the same method. Most of those were relaxed by a learned potential and then loosely by DFT, which in a few left the potential's cell as it was.", "In our tests the cohesive energies of 22 transition metals missed by 0.4 eV per atom on average, and a compound carries its elements' errors in proportion.", "A label such as Rb1 counts that element's sites, in the structure's order.", "The formation energy is relative to bcc Rb, antiferromagnetic bcc Cr and orthorhombic S₈.", "Our list of phases has no other structure of this formula, so none was compared.", "r²SCAN+rVV10 can choose the wrong magnetic order, or give one to a crystal that really has none."], "caution": "Some of these results are doubtful; see the notes after them.", "values": {"formation_energy_eV_per_atom": -1.185, "energy_above_hull_meV_per_atom": 68, "cohesive_energy_eV_per_atom": 3.5, "band_gap_eV": 0.17, "gap_is_direct": false, "least_direct_gap_eV": 0.23, "density_g_per_cm3": 2.87, "volume_Å3_per_atom": 32.23, "magnetic_order": "ferromagnetic", "kind_of_order_is_decided_in_this_method": true, "net_moment_μB_per_formula_unit": 5.0, "dimensions_of_bonding": 3, "is_polar": false, "nearest_neighbours_Å": {"Cr–S": 2.18, "Rb–S": 3.18}, "neighbours": {"Rb1": "6 S (2 at 3.25, 2 at 3.34 and 2 at 3.88 Å)", "Rb2": "6 S at 3.32 to 3.78 Å [1 more S at 4.16 Å]", "Rb3": "5 S at 3.18 to 3.33 Å", "Cr": "4 S at 2.18 to 2.30 Å and 1 Cr at 2.95 Å [CrS₄ tetrahedron, angles 99 to 113°]", "S1 and S2": "1 Cr at 2.18 to 2.20 Å and 5 Rb at 3.18 to 3.43 Å", "S3": "2 Cr at 2.26 and 2.30 Å (81° apart) and 4 Rb at 3.33 to 3.88 Å"}, "shortest_distances_of_other_pairs_Å": {"Rb–Cr": 3.85}, "lowest_mixture_of_other_formulas": [{"formula": "Rb4CrS4", "space_group": "P-43n", "share_of_atoms": 0.692, "formation_energy_eV_per_atom": -1.259, "structure_is_by_analogy": true}, {"formula": "RbCrS2", "space_group": "R-3m", "share_of_atoms": 0.308, "formation_energy_eV_per_atom": -1.242, "structure_is_by_analogy": true}], "energy_above_that_mixture_meV_per_atom": 68}, "structure": {"cell": {"a": 12.637, "b": 7.878, "c": 17.184, "beta": 101.59}, "sites": [["Rb", "4e", 0, 0.1136, 0.25], ["Rb", "8f", 0.0573, 0.2409, 0.9978], ["Rb", "8f", 0.1608, 0.4234, 0.7201], ["Cr", "8f", 0.2284, 0.3576, 0.4283], ["S", "8f", 0.0671, 0.4422, 0.3724], ["S", "8f", 0.148, 0.0533, 0.6355], ["S", "8f", 0.2259, 0.0718, 0.4391]], "relaxed_in": "r²SCAN+rVV10", "before_relaxation": {"source": "a calculated one from the Alexandria database", "space_group": "C2/c", "cell": {"a": 12.847, "b": 8.141, "c": 16.856, "beta": 102.54}, "sites": [["Rb", "4e", 0, 0.1092, 0.25], ["Rb", "8f", 0.0655, 0.2402, 0.998], ["Rb", "8f", 0.1579, 0.4243, 0.7208], ["Cr", "8f", 0.23, 0.3462, 0.4336], ["S", "8f", 0.0714, 0.4324, 0.3765], ["S", "8f", 0.1518, 0.065, 0.633], ["S", "8f", 0.2253, 0.071, 0.437]]}}, "notes_on_the_results": {"notes": ["Through its 4 S, Cr shares an edge with 1 Cr. That count leaves out Rb.", "The band gap is indirect, from the zone-boundary point k = (0.5, 0.5, −0.5) to the zone-boundary point k = (1, 0, 0). Both edges of the gap belong to the majority spin. The least direct gap within one spin lies at a point near k = (0, 0.59, 0). Here k is in the reciprocal axes of the conventional cell.", "Calculated moments can open a gap as narrow as this crystal's in one that is really a metal, as r²SCAN's do in TaSe₂, though a real gap may also be wider."]}, "run_times": {"relaxation_and_ground_state": ["The learned potential PET-OMat, first guess at the structure, which DFT may not use (26 atoms): 11 s on 4 vCPUs (Intel Xeon).", "r²SCAN+rVV10 single point, 22 runs: from 6 s (26 atoms, 24 k-points, light settings) to 90 s (52 atoms, 36 k-points, spin-polarised) on 16 vCPUs, summing to 11 min.", "r²SCAN+rVV10 relaxation, 2 runs (26 atoms, 24 k-points, spin-polarised): 31 s (5 steps) and 33 s (8 steps) on 16 vCPUs (AMD EPYC).", "r²SCAN+rVV10 single point with band energies, 2 runs (26 atoms, 72 k-points, spin-polarised): 53 s (bands at 78 k-points) and 61 s (bands at 44 k-points) on 16 vCPUs (AMD EPYC).", "Together these used 3.7 vCPU-hours."]}}